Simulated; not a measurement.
{"formula": "Zn2InF8", "space_group": "P-1", "property": "effective masses", "method": {"name": "r²SCAN+rVV10 without spin–orbit coupling or phonons, as the bare bands' conductivity masses, averaged over each edge's carriers at 300 K", "program": "The DFT code and BoltzTraP2 26.3.1"}, "notes": ["A carrier's mass is the harmonic mean over directions.", "The distance to the next band is the least at one k-point, among the states within 0.1 eV of the edge.", "A density-of-states mass is that of one band with both spins which would hold as many carriers.", "Spin–orbit coupling on its heavy atoms can change the masses markedly.", "The moments are held in their order, which a real crystal may have lost at 300 K. Another order, even of nearly the same energy, can halve or double a heavy mass.", "Coordinates of k are in the reciprocal axes of the conventional cell.", "The remaining notes are on the crystal's structure and ground state.", "By the formula's charges, its anions' p bands have holes, which r²SCAN+rVV10 tends to spread too far. A real crystal would probably trap those, on single anions or between two, and so have a wider gap.", "r²SCAN+rVV10 can choose the wrong magnetic order, or give one to a crystal that really has none."], "caution": "Some of these results are doubtful; see the notes after them.", "structure": {"cell": {"a": 3.216, "b": 4.769, "c": 9.613, "alpha": 97.69, "beta": 92.36, "gamma": 107.57}, "sites": [["Zn", "2i", 0.3043, 0.5431, 0.3584], ["In", "1a", 0, 0, 0], ["F", "2i", 0.1245, 0.2577, 0.1956], ["F", "2i", 0.0868, 0.2502, 0.6846], ["F", "2i", 0.3769, 0.7057, 0.5574], ["F", "2i", 0.3974, 0.757, 0.0605]], "relaxed_in": "r²SCAN+rVV10", "starting_structure": "a calculated one from the Alexandria database"}, "values": {"electron_mass_mₑ": 5.2, "electron_masses_by_direction_mₑ": {"at 5° from [111]": 2.0, "at 15° from b": 18, "at 19° from a": 44}, "electron_mass_within_layers_mₑ": 3.9, "electron_density_of_states_mass_mₑ": 4.9, "effective_density_of_conduction_states_at_300_K_per_cm3": 2.7e+20, "conduction_bottom_at": "zone-boundary point k = (0.5, −0.5, 0.5)", "distance_to_the_next_conduction_band_of_its_spin_eV": 4.97, "distance_to_the_conduction_bottom_of_the_other_spin_eV": 4.73, "hole_mass_mₑ": 5.4, "hole_masses_by_direction_mₑ": {"at 20° from [1−10]": 3.5, "at 5° from [111]": 4.5, "at 22° from [110]": 21}, "hole_mass_within_layers_mₑ": 4.3, "hole_density_of_states_mass_mₑ": 6.5, "effective_density_of_valence_states_at_300_K_per_cm3": 4.2e+20, "valence_top_at": "zone-boundary point k = (0, 0.5, 0)", "distance_to_the_next_valence_band_of_its_spin_eV": 0.2, "distance_to_the_valence_top_of_the_other_spin_eV": 0.34}, "ground_state": {"method": "r²SCAN+rVV10", "program": "dft", "energy_above_hull_meV_per_atom": 111, "magnetic_order": "ferromagnetic", "kind_of_order_is_decided_in_this_method": false}, "notes_on_the_results": {"notes": ["HSE06 puts the conduction bottom near k = (0.1, −0.21, 0.47), so the electrons' masses may differ from these.", "HSE06 puts the valence top at zone-boundary point k = (0, 0, 0.5), so the holes' masses may differ from these.", "The gap of these bands, 0.13 eV, is well under HSE06's, 0.72, so their edges may be other states than the real ones, or have other shapes.", "The remaining notes are on the crystal's structure and ground state.", "The crystal's relaxation moved far from the starting structure.", "The magnetic order is undecided, since the lowest states are too close to rank with confidence.", "The gap depends on the order: in r²SCAN+rVV10 and on the same k-points, another state, with opposed spins and no net moment, has a gap that is 0.07 eV wider."], "on_the_method": {"known_error": "We have no test on magnets or on bands as narrow as its electrons' and holes', whose masses depend strongly on the functional, and whose real carriers often hop as small polarons."}}, "run_times": {"this_property": ["r²SCAN+rVV10 single point with band energies, 5 runs (11 atoms, 280 k-points, spin-polarised): from 20 s (bands at 267 k-points) to 28 s (bands at 320 k-points) on 16 vCPUs (AMD EPYC), summing to 2.0 min.", "BoltzTraP2, band interpolation and Boltzmann transport (11 atoms, 6 bands, 742 irreducible k-points): 18 s on 4 vCPUs (AMD EPYC).", "Together these used 34 vCPU-minutes."]}}